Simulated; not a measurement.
{"formula": "Ba4Ir3O10", "space_group": "P2_1/c", "property": "a calculation that gave no result", "of": {"calculation": "the phonons' Boltzmann equation", "settings": {"functional": "r2SCAN", "temperature": 300, "grain": 100}}, "method": {"name": "the phonons' Boltzmann equation, for the crystal as relaxed in r²SCAN", "program": "dft"}, "notes": ["The remaining notes are on the crystal's structure and ground state.", "Without a U, r²SCAN can turn an insulating oxide or halide with moments into a metal.", "r²SCAN can give a metal moments that are too large, or that the real one lacks, and can choose the wrong order."], "caution": "The crystal's structure or ground state is in some doubt; see the notes after the results.", "structure": {"cell": {"a": 7.273, "b": 13.118, "c": 5.786, "beta": 112.56}, "sites": [["Ba", "4e", 0.0834, 0.1373, 0.5355], ["Ba", "4e", 0.4843, 0.1104, 0.2381], ["Ir", "2a", 0, 0, 0], ["Ir", "4e", 0.2411, 0.6499, 0.6332], ["O", "4e", 0.0743, 0.151, 0.0224], ["O", "4e", 0.2224, 0.5256, 0.8393], ["O", "4e", 0.2114, 0.5416, 0.3661], ["O", "4e", 0.2364, 0.7272, 0.9319], ["O", "4e", 0.4697, 0.1493, 0.7297]], "relaxed_in": "r²SCAN", "starting_structure": "a measured one from the Crystallography Open Database"}, "ground_state": {"method": "r²SCAN", "program": "dft", "energy_above_hull_meV_per_atom": 0, "magnetic_order": "ferromagnetic", "kind_of_order_is_decided_in_this_method": false}, "notes_on_the_results": {"notes": ["The conductivity isn't settled, since in 2 of the first 2 pairs of displaced supercells the electrons settled with other magnetic moments than the crystal's at rest. The supercells have other k-points and another smearing than the ground state, which can change a metal's moments too.", "The remaining notes are on the crystal's structure and ground state.", "The magnetic order is undecided, since the lowest states are too close to rank with confidence.", "Spin–orbit coupling takes the ground state's density of states at the Fermi level from 0.24 to 0.36 per eV per atom.", "Spin–orbit coupling takes the ground state's largest spin moment from 0.21 to 0.08 μB."]}, "run_times": {"this_calculation": ["Drawing of randomly displaced supercells: 4 s on 4 vCPUs (Intel Xeon).", "r²SCAN single point, 4 runs (spin-polarised): from 3.4 min to 6.0 min (both of those: 102 atoms, 18 k-points) on 16 vCPUs (AMD EPYC), summing to 19 min.", "Together these used 5.2 vCPU-hours."]}}